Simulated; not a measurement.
{"formula": "C8H17NSSi", "space_group": "P-1", "property": "spin–orbit splittings at the band edges", "method": {"name": "r²SCAN with spin–orbit coupling", "program": "dft", "known_error": "In our tests on 11 semiconductors with no atom heavier than tellurium, r²SCAN's split-off energies were typically 5% under the measured ones (in Carrier and Wei, arXiv:cond-mat/0403409), while its gaps are usually too narrow, and its spin splittings have had only one test against measurement (Sakano et al., arXiv:1205.3005)."}, "notes": ["The bands, and so the gap, were made self-consistent with spin–orbit coupling, with no atom moved.", "The crystal has an inversion, which with time reversal keeps every level twofold, so no band's spins are split.", "Coordinates of k are in the reciprocal axes of the conventional cell.", "The remaining notes are on the crystal's structure and ground state.", "In a crystal of molecules, the gap in r²SCAN+rVV10 was typically 35 to 45% narrower than by G₀W₀ in our tests."], "structure": {"cell": {"a": 6.269, "b": 6.878, "c": 13.799, "alpha": 92.13, "beta": 99.26, "gamma": 112.98}, "sites": [["N", "2i", 0.1029, 0.3353, 0.1254], ["H", "2i", 0.0815, 0.7797, 0.5199], ["H", "2i", 0.1228, 0.159, 0.5633], ["H", "2i", 0.0823, 0.8892, 0.7864], ["H", "2i", 0.1564, 0.4249, 0.5589], ["H", "2i", 0.1736, 0.4115, 0.3553], ["H", "2i", 0.218, 0.2703, 0.772], ["H", "2i", 0.2064, 0.4424, 0.9199], ["H", "2i", 0.2319, 0.0989, 0.12], ["H", "2i", 0.1722, 0.963, 0.9155], ["H", "2i", 0.2516, 0.772, 0.8592], ["H", "2i", 0.3464, 0.3039, 0.0433], ["H", "2i", 0.3062, 0.158, 0.345], ["H", "2i", 0.4187, 0.5887, 0.3098], ["H", "2i", 0.4129, 0.6067, 0.4372], ["H", "2i", 0.4466, 0.3553, 0.1722], ["H", "2i", 0.489, 0.0519, 0.2981], ["H", "2i", 0.4983, 0.9139, 0.5728], ["Si", "2i", 0.1546, 0.7634, 0.3474], ["C", "2i", 0.0262, 0.2615, 0.5544], ["C", "2i", 0.063, 0.3065, 0.7716], ["C", "2i", 0.0608, 0.4031, 0.8571], ["C", "2i", 0.1337, 0.5376, 0.1244], ["C", "2i", 0.1139, 0.8309, 0.8577], ["C", "2i", 0.2924, 0.2688, 0.1143], ["C", "2i", 0.3042, 0.5753, 0.3633], ["C", "2i", 0.3834, 0.0411, 0.3551], ["S", "2i", 0.3792, 0.7295, 0.1014]], "relaxed_in": "r²SCAN+rVV10", "starting_structure": "a measured one from the Crystallography Open Database"}, "values": {"r²SCAN_gap_without_the_coupling_eV": 3.01, "r²SCAN_gap_with_the_coupling_eV": 3.01, "valence_top_at": "zone-boundary point k = (0, 0, 0.5)", "conduction_bottom_at": "zone-boundary point k = (0.5, 0, −0.5)", "valence_spin_splitting_meV": 0, "valence_spin_splitting_coefficient_α_eV_Å": 0, "conduction_spin_splitting_meV": 0, "conduction_spin_splitting_coefficient_α_eV_Å": 0}, "ground_state": {"method": "r²SCAN+rVV10", "program": "dft", "energy_above_hull_meV_per_atom": 181, "magnetic_order": "none"}, "notes_on_the_results": {"notes": ["Without the coupling, neither edge is a threefold level that lies clear of the other bands, so no split-off energy is given.", "The remaining notes are on the crystal's structure and ground state.", "Its volume ends 6% smaller than in the measured structure from which it began. The calculation leaves out thermal and zero-point expansion."]}, "run_times": {"this_property": ["r²SCAN single point, 2 runs (56 atoms): 10 s (24 k-points) and 13 s (80 k-points) on 16 vCPUs (AMD EPYC).", "r²SCAN single point with band energies, 2 runs (56 atoms, 24 k-points): 11 s (bands at 46 k-points) and 18 s (bands at 87 k-points) on 16 vCPUs (AMD EPYC).", "r²SCAN+SOC single point with band energies (56 atoms, 24 k-points, with a search for the band edges over many further k-points): 19 s on 16 vCPUs (AMD EPYC).", "Together these used 19 vCPU-minutes."]}}